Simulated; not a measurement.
{"formula": "Y5ScIn3", "space_group": "P-62m", "property": "relaxed structure and formation energy", "method": {"name": "r²SCAN", "program": "dft", "known_error": "On alloys and other crystals with few anions or none in our tests, it missed measured formation enthalpies by 0.05 eV per atom and volumes by 1.5% on average. Its competing phases and elements may have used any of our builds. Put on one zero, their energies agreed within 0.13 meV per atom in nine of ten, but about one magnetic run in fifty ended in another state."}, "notes": ["A learned potential took the relaxation's first steps, and DFT finished it. No distortion of lower symmetry was looked for, except any that an order of spins or orbitals brings, so the crystal may be unstable against one.", "The hull is built from a list of measured and predicted phases of these elements, in the same method. Most of those were relaxed by a learned potential and then loosely by DFT, which in a few left the potential's cell as it was.", "In our tests the cohesive energies of 22 transition metals missed by 0.4 eV per atom on average, and a compound carries its elements' errors in proportion.", "The states at the Fermi level are averaged over about 0.1 eV.", "A label such as Y1 counts that element's sites, in the structure's order.", "The formation energy is relative to hcp Y (ferromagnetic in r²SCAN, unlike the real metal; the moments lower that metal by about 40 meV per Y atom), hcp Sc (ferromagnetic in r²SCAN, unlike the real metal; the moments lower that metal by about 40 meV per Sc atom) and tetragonal In.", "r²SCAN can give a metal moments that are too large, or that the real one lacks, and can choose the wrong order."], "values": {"formation_energy_eV_per_atom": -0.485, "energy_above_hull_meV_per_atom": 11, "cohesive_energy_eV_per_atom": 4.02, "band_gap_eV": 0.0, "states_at_fermi_level_per_eV_per_atom": 0.49, "unenhanced_sommerfeld_coefficient_mJ_per_K2_per_mol_of_atoms": 1.16, "density_g_per_cm3": 5.57, "volume_Å3_per_atom": 27.62, "magnetic_order": "ferromagnetic", "kind_of_order_is_decided_in_this_method": true, "net_moment_μB_per_formula_unit": 2.69, "dimensions_of_bonding": 3, "is_polar": false, "nearest_neighbours_Å": {"Sc–Sc": 3.01, "Y–In": 3.07, "Y–Y": 3.21}, "neighbours": {"Y1": "5 In (2 at 3.08, 1 at 3.15 and 2 at 3.35 Å), 2 Sc at 3.40 Å and 4 Y at 3.59 Å", "Y2": "5 In (2 at 3.07, 1 at 3.12 and 2 at 3.35 Å), 2 Sc at 3.42 Å and 4 Y at 3.55 Å", "Y3": "8 Y at 3.21 to 3.59 Å and 6 In (3 at 3.41 and 3 at 3.55 Å)", "Sc": "2 Sc at 3.01 and 3.68 Å, 6 Y (3 at 3.40 and 3 at 3.42 Å) and 6 In (3 at 3.42 and 3 at 3.74 Å)", "In1": "9 Y at 3.08 to 3.41 Å and 2 Sc at 3.74 Å", "In2": "9 Y at 3.07 to 3.55 Å and 2 Sc at 3.42 Å"}, "lowest_mixture_of_other_formulas": [{"formula": "Y2In", "space_group": "P6_3/mmc", "share_of_atoms": 0.667, "formation_energy_eV_per_atom": -0.495, "structure_is_from": "the Materials Project"}, {"formula": "Y3In2", "space_group": "I4/mcm", "share_of_atoms": 0.185, "formation_energy_eV_per_atom": -0.592, "structure_is_by_analogy": true}, {"formula": "Sc3In", "space_group": "P6_3/mmc", "share_of_atoms": 0.148, "formation_energy_eV_per_atom": -0.382, "structure_is_from": "the Materials Project"}], "energy_above_that_mixture_meV_per_atom": 11}, "structure": {"cell": {"a": 9.264, "c": 6.688}, "sites": [["Y", "3f", 0.3081, 0, 0], ["Y", "3g", 0.6688, 0, 0.5], ["Y", "4h", "1/3", "2/3", 0.2401], ["Sc", "2e", 0, 0, 0.2751], ["In", "3f", 0.648, 0, 0], ["In", "3g", 0.3317, 0, 0.5]], "relaxed_in": "r²SCAN", "before_relaxation": {"source": "a calculated one from the Alexandria database", "space_group": "P6_3/mcm", "cell": {"a": 9.293, "c": 6.663}, "sites": [["Y", "4d", "1/3", "2/3", 0], ["Y", "6g", 0.3215, 0, 0.25], ["Sc", "2b", 0, 0, 0], ["In", "6g", 0.6596, 0, 0.25]]}}, "notes_on_the_results": {"notes": ["The crystal's relaxation began in space group P6_3/mcm with 18 atoms in the primitive cell, and didn't keep that symmetry.", "Another structure of this formula, one from Alexandria in space group P-62m too but with its atoms arranged differently, lies 6 meV per atom above the crystal."]}, "run_times": {"relaxation_and_ground_state": ["The learned potential PET-MAD, first guess at the structure, which DFT may not use (18 atoms): 12 s on 4 vCPUs (AMD EPYC).", "r²SCAN single point, 2 runs (18 atoms): 19 s (150 k-points, light settings) and 29 s (36 k-points, spin-polarised) on 4 vCPUs (AMD EPYC).", "r²SCAN single point, 24 runs (spin-polarised): from 17 s (18 atoms, 150 k-points, light settings) to 5.5 min (36 atoms, 108 k-points, light settings) on 16 vCPUs (AMD EPYC), summing to 26 min.", "r²SCAN relaxation, 4 runs (spin-polarised): from 29 s (18 atoms, 96 k-points, 5 steps) to 2.1 min (36 atoms, 48 k-points, 9 steps) on 16 vCPUs (AMD EPYC), summing to 6.1 min.", "r²SCAN single point, 5 runs (spin-polarised, light settings): from 2.0 min (18 atoms, 150 k-points) to 4.9 min (36 atoms, 108 k-points) on 16 vCPUs (AMD EPYC), summing to 16 min.", "r²SCAN single point with band energies (18 atoms, 216 k-points, bands at 68 k-points, spin-polarised): 63 s on 16 vCPUs (AMD EPYC).", "Together these used 13 vCPU-hours."]}}